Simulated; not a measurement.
{"property": "capture of carriers at a defect's level", "host": "α-quartz SiO₂", "formula": "SiO2", "space_group": "P3_221", "defect": "Zr on a site of Si next to a vacancy of Si", "symbol": "Zr_Si–v_Si", "level": "(-2/-3)", "method": "Every value is calculated by DFT, and not measured, in our plane-wave PAW DFT code. Each is under its method's name: the screened hybrid HSE06; DD-r²SCAN, which is r²SCAN with a share of 1/ε∞ = 0.417 of unscreened exact exchange; the middle-range hybrid HISS; or plain r²SCAN, whose gap is too narrow. The cell has 144 sites, on r²SCAN's lattice, with one mean-value k-point and smooth cutoffs centred on 510 eV (HSE06 and HISS) and 540 eV (DD-r²SCAN and r²SCAN). Each charge's start came from a search of many sites, shapes and spins in r²SCAN and HSE06, on an earlier build. HSE06 relaxed those starts. To find two states that a downhill path joins, one charge's structure is then given the other charge and relaxed. Each method relaxed both states at those spins, and followed each along the line through the minima, with closed shells kept unpolarised. Lower electronic states were searched for at both minima's structures, and not at the other points. The points take a looser SCF tolerance than the default, which moved a test's energy by under 0.2 meV. Where the carrier leaves its orbital on the defect, the difference of the two curves is extended as a straight line. Levels have Kumagai and Oba's correction (Phys. Rev. B 89, 195205), and count from that method's own band edges. The ions beyond the cell are added, as a second vibration that a point charge displaces, to the relaxation energies, Huang–Rhys factors, light, barriers and cross-sections. Cross-sections follow Alkauskas, Yan and Van de Walle (Phys. Rev. B 90, 075202), on each method's anharmonic curves. All take HSE06's electron–phonon coupling with the bands within 26 meV of the edge, uncorrected for the cell's charge, and a point charge's Sommerfeld factor at HSE06's harmonic mean mass. That analysis is by our own code. There is no spin–orbit coupling, dispersion term, vibrational entropy or narrowing of the gap by vibrations.", "lab_check": {"result": "This kind missed most of the marks that were set before it was compared with measurements. Only its levels passed. The figures are HSE06's, mostly for Si, Ge and GaN, and no gate oxide or silicon nitride was checked.", "levels": "Passed in HSE06 and DD-r²SCAN, and missed in the other two. 55 of 57 were found, and missed by 0.13 eV on average (10% of the gap), and by up to 0.67. DD-r²SCAN's missed by 0.13, HISS's by 0.18 and r²SCAN's by 0.28. Differences within a host missed by 0.14 eV, which is 90% of their mean size, though those over 0.2 eV had the right sign in 93% of pairs. The only three in oxides (Ga₂O₃ and ZnO) were all about 0.4 eV too shallow (34 to 71% of their depth). HSE06's gaps of GaN and AlN are 8% too narrow, and the other hybrids' 5 to 16% too wide. Oxides' gaps may be further off.", "relaxation_energies": "Missed. 20 were too large by 0.17 eV on average (53% of the measured mean), as an offset and not a factor, and the other hybrids' were larger still. In GaN about 0.07 eV of that comes from how the measured ones are defined. Changes within a host were good to 28%, and those over 0.1 eV had the right sign in 96% of pairs. Ten phonon energies were 37% too low, largely as they leave out the ions beyond the cell.", "light": "Missed. All 16 energies were too low, by 0.45 eV on average (17%; DD-r²SCAN's missed by 12% and HISS's by 11%) and by up to 1.3 in ZnO, though changes over 0.2 eV within a host all had the right sign. Ten widths in GaN were within 11% on average, but their order was unreliable.", "cross_sections": "Missed badly. 30 of 44 got a value. The 16 that release under three times their relaxation energy were off by a median factor of 10, and by up to 10⁵. The other 14 were off by a median factor of about 6,000, and by up to 10¹⁰ or more, nearly all too low, as were all 7 at attractive centres.", "barriers": "Missed. The cross-sections' own had a value for only 11, which missed by 0.02 eV on average, or as much as their size. Of the 16 classical barriers on the curves, 8 were under 0.1 eV, and the rest were 0.12 to 2.3 eV. So a high barrier or a small cross-section here doesn't show that the real capture is slow."}, "known_error": "A random sample, of 69 levels of 25 defects, was repeated in HSE06 in a cell about twice as large, at one k-point. In gaps over 2 eV the levels moved by 0.3% of the gap on average, the relaxation energies by 1.5% of their mean and the barriers by 5% of theirs. In narrower gaps those were 1.3%, 7% and 27%, the last mostly in a few cases. Cross-sections typically moved under twofold, but at worst by over 10⁵ (in Ge). By the later, fuller set of those repeats, about one in nine distances between the minima, and one in seven Huang–Rhys factors, moved by 10% or more. Searching 26 crossings in all coordinates changed their barriers by about 20% of their mean, and lowered 5 by over 0.1 eV. In a small cell, VASP's HSE06 repeated 172 sums of the two relaxation energies to 0.3% of their mean in the wider gaps, and to 0.5% in the narrower. In one more it ended in another electronic state, and was 55% higher. A barrier that rests on an extended curve is rough. Searching 61 defects again, with three times the random moves, found a lower state at 7 of their 183 stable charges (4%).", "definitions": "Q is the mass-weighted distance along the straight line from the higher charge's minimum (x = 0) to the lower's (x = 1). A charge's relaxation energy is its energy at the other's structure above its own minimum. Its phonon energy is from the cell's curvature along Q about that minimum, and its Huang–Rhys factor counts the phonons in its relaxation. A barrier on the curves is the least classical energy at which the two states meet, with the carrier at its band's edge. Tunnelling or a crossing off the line can make a real activation energy far lower, and a repulsive centre's field adds to it. Marcus's is (released − λ)²/4λ, for the mean relaxation energy λ, where the two are within twofold. A capture is inverted if it releases more than the final charge's relaxation energy. Light's energies are vertical ones, between the level and that band's edge. They're given where they lie in the gap and both charges keep the carrier on the defect, and don't show that it glows. A width is at half height, for a Gaussian. It takes one vibration along the line for all those in the cell, and so is narrower than they would give wherever soft and stiff ones both take part. A cross-section is for direct capture by many phonons alone, into one final structure, and is the coefficient over √(3kT/m), with the density-of-states mass. It leaves out capture through excited or hydrogen-like states, other vibrations, Auger capture and light, so a real one can be far larger. The carrier is taken to be in its band, though many oxides trap holes by themselves. A host's atom between the sites, with an empty site beside it, has sometimes just swung aside by about 1 Å, with its bonds whole. A small v is a vacancy.", "notes_with_values_in_HSE06_unless_they_name_another_method": ["Some of these results are doubtful; see the notes after them."], "band_gap_eV": {"HSE06": 7.82, "DD-r²SCAN": 10.58, "HISS": 8.97, "r²SCAN": 6.61}, "level_above_valence_band_eV": {"HSE06": 4.8, "DD-r²SCAN": 6.12, "HISS": 5.49, "r²SCAN": 3.6}, "distance_between_the_minima_u½Å": {"HSE06": 7.96, "DD-r²SCAN": 10.74, "HISS": 10.24, "r²SCAN": 8.36}, "longest_move_of_an_atom_Å": {"HSE06": 0.82, "DD-r²SCAN": 1.1, "HISS": 1.05, "r²SCAN": 0.86}, "part_of_each_relaxation_energy_from_ions_beyond_the_cell_eV": 0.33, "states": [{"charge": -2, "net_spin_μB": 0, "structure_in_HSE06": "One O lies between the sites, with 1 Si at 1.56 Å and 1 Zr at 1.99 Å. One O lies between the sites, with 2 Si at 1.61 to 1.65 Å. One O lies between the sites, with 1 Si at 1.57 Å and 1 Zr at 2.18 Å. One Zr lies between the sites, with 6 O at 1.99 to 2.22 Å. A 2-fold site of O is empty, 6.49 Å from the O, 1.03 Å from the O and 3.53 Å from the O. A 4-fold site of Si is empty, 2.13 Å from the O, 5.29 Å from the O and 2.96 Å from the O. A 4-fold site of Si is empty, 3.96 Å from the O, 3.17 Å from the O and 2.19 Å from the O. A 2-fold site of O is empty, 4.30 Å from the O, 1.67 Å from the O and 1.51 Å from the O. A 2-fold site of O is empty, 1.06 Å from the O, 4.88 Å from the O and 2.15 Å from the O. Of the host's other atoms, these have drawn together: O–O from 2.64 to 1.45 Å.", "relaxation_energy_eV": {"HSE06": 2.61, "DD-r²SCAN": 3.86, "HISS": 3.7, "r²SCAN": 1.58}, "phonon_energy_meV": {"HSE06": 47, "DD-r²SCAN": 52, "HISS": 53, "r²SCAN": 43}, "Huang_Rhys_factor": {"HSE06": 51.0, "DD-r²SCAN": 70.0, "HISS": 66.0, "r²SCAN": 32.0}}, {"charge": -3, "net_spin_μB": 1, "structure_in_HSE06": "One O lies between the sites, with 1 Si at 1.56 Å and 1 Zr at 1.99 Å. One O lies between the sites, with 1 Si at 1.57 Å and 1 Zr at 2.12 Å. One Zr lies between the sites, with 6 O at 1.99 to 2.25 Å. A 4-fold site of Si is empty, 2.24 Å from the O, 2.92 Å from the O and 1.06 Å from the Zr. A 4-fold site of Si is empty, 3.82 Å from the O, 2.33 Å from the O and 3.33 Å from the Zr. A 2-fold site of O is empty, 4.19 Å from the O, 1.53 Å from the O and 3.26 Å from the Zr. A 2-fold site of O is empty, 1.06 Å from the O, 2.18 Å from the O and 1.34 Å from the Zr.", "relaxation_energy_eV": {"HSE06": 4.41, "DD-r²SCAN": 5.18, "HISS": 4.92, "r²SCAN": 4.17}, "phonon_energy_meV": {"HSE06": 15, "DD-r²SCAN": 16, "HISS": 16, "r²SCAN": 15}, "Huang_Rhys_factor": {"HSE06": 280.0, "DD-r²SCAN": 300.0, "HISS": 300.0, "r²SCAN": 270.0}}], "electron_capture": {"reaction": "Zr_Si–v_Si(-2) + e⁻ → Zr_Si–v_Si(-3)", "centre": "repulsive", "energy_released_eV": {"HSE06": 3.02, "DD-r²SCAN": 4.46, "HISS": 3.48, "r²SCAN": 3.01}, "barrier_on_the_curves_eV": {"DD-r²SCAN": 0.03, "r²SCAN": 0.09}, "Marcus's_barrier_eV": {"HSE06": 0.02, "DD-r²SCAN": 0.0, "HISS": 0.04}, "absorbed_light_that_frees_the_carrier_eV": {"HSE06": 5.63, "DD-r²SCAN": 8.32, "HISS": 7.18, "r²SCAN": 4.59}, "doubts_on_the_cross_section": "In HSE06 and r²SCAN the curves cross close to the minimum at which the coupling was taken, where a coupling that is linear in the move vanishes, so the cross-section may be off tenfold or more, mostly by being too small. A point charge overstates the repulsion of so heavy or weakly screened a carrier.", "direct_multiphonon_cross_section_at_300_K_cm²": {"HSE06": "under 1e-24", "r²SCAN": "under 1e-24"}, "in_HSE06": {"coupling_eV_per_u½Å": 0.022, "coupling_taken_at": "Zr_Si–v_Si(-2)", "Sommerfeld_factor_at_300_K": 1.3e-08}}, "hole_capture": {"reaction": "Zr_Si–v_Si(-3) + h⁺ → Zr_Si–v_Si(-2)", "centre": "attractive", "energy_released_eV": {"HSE06": 4.8, "DD-r²SCAN": 6.12, "HISS": 5.49, "r²SCAN": 3.6}, "barrier_on_the_curves_eV": {"HSE06": "not found, as the level stops moving", "DD-r²SCAN": "not found, as the level stops moving", "HISS": "not found, as the level stops moving", "r²SCAN": "not found, as the level stops moving"}, "Marcus's_barrier_eV": {"HSE06": 0.12, "DD-r²SCAN": 0.14, "HISS": 0.08}, "emitted_light_eV": {"HSE06": 2.19, "DD-r²SCAN": 2.26, "HISS": 1.79, "r²SCAN": 2.02}, "no_cross_section": "No usable electron–phonon coupling was obtained."}, "agreement_between_methods": {"the_level_lies": {"in the gap's upper half": "HSE06, DD-r²SCAN, HISS and r²SCAN"}, "the_electron's_capture_is": {"not inverted": "HSE06, DD-r²SCAN, HISS and r²SCAN"}, "the_hole's_capture_is": {"inverted": "HSE06, DD-r²SCAN, HISS and r²SCAN"}, "range_of_λ_among_the_hybrids_as_percent_of_its_mean": 25}, "atoms_in_HSE06": {"orbital_that_takes_the_carrier": "By Löwdin's projections at x = 0.43 and one k-point, which can make like atoms differ, it has 43% on O6 (mostly p) and 42% on O5 (mostly p), and 1% on the half of the atoms that is furthest from the defect.", "bonds_and_near_distances_that_change_most_Å_from_-2_to_-3": ["O6–O5 1.451 → 2.561", "O6–O1 3.194 → 2.885", "O5–O1 3.360 → 3.636", "O6–O10 3.650 → 3.510", "Si4–O5 1.705 → 1.574", "O6–Si5 1.708 → 1.592", "O1–Zr1 2.178 → 2.117", "O4–Zr1 2.221 → 2.251", "Si6–O12 1.625 → 1.596"], "columns": "atom | place at x = 0, in Å from the defect's middle | move to x = 1, in Å | moments at x = 0 and 1, in μB | Bader charges likewise", "nearest_atoms": ["O1 | 0.05 -0.30 0.31 | 0.15 0.08 0.05 | 0.00 0.00 | -1.58 -1.56", "Zr1 | -0.82 1.66 -0.08 | 0.01 -0.06 0.04 | 0.00 0.00 | 2.82 2.83", "O2 | -2.38 1.24 1.08 | 0.00 -0.19 -0.02 | 0.00 0.00 | -1.54 -1.55", "O3 | 2.29 -1.61 -0.67 | 0.03 -0.05 0.01 | 0.00 0.00 | -1.68 -1.68", "O4 | -0.51 3.19 1.50 | -0.01 -0.04 0.07 | 0.00 0.00 | -1.58 -1.59", "O5 | -1.24 -2.55 -1.82 | 0.32 0.10 -0.46 | 0.00 0.38 | -0.82 -1.28", "Si1 | 3.76 -1.50 -1.30 | 0.00 0.01 -0.01 | 0.00 0.00 | 3.35 3.35", "Si2 | 1.24 -1.30 0.57 | 0.04 -0.04 0.01 | 0.00 0.00 | 3.33 3.33", "Si3 | -2.50 0.25 2.28 | -0.13 0.01 0.10 | 0.00 0.00 | 3.33 3.33", "O6 | -1.75 -2.81 -0.49 | -0.07 0.55 0.60 | 0.00 0.51 | -0.83 -1.17", "O7 | 4.93 -1.50 -0.22 | 0.01 0.06 -0.02 | 0.00 0.00 | -1.68 -1.69", "O8 | -2.05 3.07 -0.93 | -0.02 -0.02 0.10 | 0.00 0.00 | -1.54 -1.55", "O9 | 1.08 2.15 -0.44 | -0.05 0.14 0.02 | 0.00 0.00 | -1.56 -1.56", "O10 | -1.40 0.59 -1.78 | 0.09 0.06 -0.02 | 0.00 0.00 | -1.56 -1.55", "O11 | -2.97 -1.18 1.60 | -0.45 0.07 0.36 | 0.00 0.02 | -1.67 -1.67", "Si4 | -0.13 -3.57 -2.62 | 0.13 -0.01 -0.25 | 0.00 0.03 | 3.33 3.31", "Si5 | -3.11 -2.15 0.30 | -0.21 0.16 0.27 | 0.00 0.03 | 3.31 3.31", "O12 | 0.74 -2.68 -3.67 | 0.25 -0.33 -0.40 | 0.00 0.02 | -1.67 -1.68", "Si6 | 1.53 -1.73 -4.73 | 0.11 -0.07 -0.15 | 0.00 0.00 | 3.35 3.35"]}, "curves_in_HSE06": {"columns": "x | Q in u½Å | the cell's energy in eV above its own minimum, of Zr_Si–v_Si(-2) | of Zr_Si–v_Si(-3). Brackets mark a point that the curve leaves out, as one charge's electrons are changing their state there or before it, and a dash one that wasn't obtained.", "points": ["-0.31 | -2.48 | 2.645 | –", "-0.24 | -1.94 | 1.439 | –", "-0.17 | -1.37 | 0.627 | –", "-0.12 | -0.93 | 0.261 | (5.046)", "0.00 | 0.00 | 0.000 | 4.075", "0.14 | 1.14 | 0.243 | 2.420", "0.29 | 2.27 | 0.741 | 1.333", "0.43 | 3.41 | 1.270 | 0.699", "0.57 | 4.55 | 1.703 | 0.339", "0.71 | 5.68 | 1.970 | 0.138", "0.86 | 6.82 | 2.135 | 0.033", "1.00 | 7.96 | 2.275 | 0.000", "1.29 | 10.29 | 2.642 | 0.146", "1.58 | 12.61 | (3.256) | 0.642", "1.83 | 14.59 | (4.079) | 1.441", "2.08 | 16.52 | – | 2.567"]}, "host_crystal": {"primitive_cell_Å": ["4.9192 0.0000 0.0000", "-2.4596 4.2602 0.0000", "0.0000 0.0000 5.4160"], "supercell_matrix": [[-2, 1, 0], [-2, -3, 0], [2, 1, 2]], "nearest_image_Å": 13, "means_over_directions_in_r²SCAN": {"optical_permittivity": 2.4, "static_permittivity": 4.5, "mean_longitudinal_optical_phonon_meV": 124}, "masses_of_one_band_and_valley_in_HSE06": {"electron": {"density_of_states": 0.49, "harmonic_mean": 0.49}, "hole": {"density_of_states": 4.2, "harmonic_mean": 3.0}}}, "notes_on_the_results": {"notes_with_values_in_HSE06_unless_they_name_another_method": ["This Zr_Si–v_Si(-2) lies 2.95 eV above the lowest that was found at that charge, which is no longer the defect as it's named. The level between the two charges' lowest states is at 7.75 eV from the valence band's edge.", "In Zr_Si–v_Si(-2), Zr has left its site.", "The search for starts, in HSE06 or r²SCAN, met a state well under its own lowest Zr_Si–v_Si(-2), at this charge or another, in which the host had rearranged further or another defect had formed. That state wasn't taken as a start.", "At the other charge's structure Zr_Si–v_Si(-2) has a lower electronic state than the one whose values are given: by 1.44 eV in HSE06 (net spin 2 μB), 3.11 eV in DD-r²SCAN (net spin 2 μB), 2.40 eV in HISS (net spin 2 μB) and 0.78 eV in r²SCAN (net spin 2 μB).", "In Zr_Si–v_Si(-3), Zr has left its site.", "Zr_Si–v_Si(-3) is never the lowest charge (a negative U), by at least 0.27 eV: -2 and -4 are equal at 5.94 eV from the valence band's edge.", "The search for starts, in HSE06 or r²SCAN, met a state well under its own lowest Zr_Si–v_Si(-3), at this charge or another, in which the host had rearranged further or another defect had formed. That state wasn't taken as a start.", "In HSE06, DD-r²SCAN, HISS and r²SCAN the charge correction of Zr_Si–v_Si(-3) is large or fits poorly, so the level is less sure.", "In HSE06, DD-r²SCAN, HISS and r²SCAN the level stops moving along the line before it reaches the valence band. An excited state, which an extended curve may follow, or other motions could still take it there, so this doesn't show that holes are captured slowly.", "In HSE06, DD-r²SCAN, HISS and r²SCAN an atom moves by over 0.6 Å, so one straight vibration describes the change only roughly.", "In DD-r²SCAN and HISS an atom ended over 0.25 Å from its start, so the values are for another structure than HSE06's.", "A level that involves a strongly relaxed state can depend on the cell. "]}, "run_times": ["HSE06 relaxation and search for lower electronic states in our DFT code, 4 runs (143 atoms): 17 to 37 s each on one H100.", "HSE06 in our DFT code: both charges' relaxations, the points of both curves, and the searches for lower electronic states (143 atoms): 338 s on one H100.", "HSE06 relaxation of the perfect supercell, and band edges in the primitive cell, in our DFT code (144 atoms): 15 s on one H200.", "HSE06 electron–phonon couplings with the band edges in our DFT code (143 atoms): 51 s on one H100.", "DD-r²SCAN in our DFT code: both charges' relaxations, the points of both curves, and the searches for lower electronic states (143 atoms): 381 s on one H100.", "DD-r²SCAN relaxation of the perfect supercell, and band edges in the primitive cell, in our DFT code (144 atoms): 14 s on one H200.", "HISS in our DFT code: both charges' relaxations, the points of both curves, and the searches for lower electronic states (143 atoms): 339 s on one H100.", "HISS relaxation of the perfect supercell, and band edges in the primitive cell, in our DFT code (144 atoms): 24 s on one H200.", "r²SCAN in our DFT code: both charges' relaxations, the points of both curves, and the searches for lower electronic states (143 atoms): 845 s on 32 vCPUs (Intel Xeon 6975P-C).", "r²SCAN relaxation of the perfect supercell, and band edges in the primitive cell, in our DFT code (144 atoms): 10 s on 32 vCPUs (AMD EPYC)."]}